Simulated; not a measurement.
{"formula": "Sr2MnO4", "space_group": "I4/mmm", "property": "Bader charges", "method": {"name": "r²SCAN+U (U = 1.7 eV on Mn), with Bader's analysis of the density", "program": "our DFT code", "known_error": "In our tests on over 100 crystals, our DFT code's and VASP's mean charges of an element differed by 0.01 e in the median, and by about 0.3 e at most, in perchlorates, where our DFT code's match a calculation with all the electrons."}, "notes": ["Sites are numbered by element in the order of the structure's list, and are given only where an element's atoms differ by 0.05 e or more.", "A Bader charge is not an oxidation state: in a salt it's usually smaller, and in an alloy it also counts how the atoms share the space.", "Our own script averages the atoms' charges, and gives any maximum of the density on a bond between two like atoms of a non-metal or metalloid to those atoms.", "The remaining notes are on the crystal's structure and ground state.", "In our tests on oxides, the gap in r²SCAN with a U missed measured ones by 0.5 eV on average, and was about as often too wide as too narrow.", "r²SCAN+U can choose the wrong magnetic order, or give one to a crystal that really has none."], "structure": {"cell": {"a": 3.789, "c": 12.494}, "sites": [["Sr", "4e", 0, 0, 0.3557], ["Mn", "2a", 0, 0, 0], ["O", "4c", 0, 0.5, 0], ["O", "4e", 0, 0, 0.1554]], "relaxed_in": "r²SCAN+U (U = 1.7 eV on Mn)", "starting_structure": "a measured one from the Crystallography Open Database"}, "values": {"mean_charges_e": {"Sr": 1.59, "Mn": 2.0, "O": -1.29}, "charges_of_unlike_sites_e": {"O1": -1.24, "O2": -1.34}, "mean_basin_volumes_Å3": {"Sr": 15.8, "Mn": 6.5, "O": 12.9}}, "ground_state": {"method": "r²SCAN+U", "program": "our DFT code", "energy_above_hull_meV_per_atom": 0, "magnetic_order": "antiferromagnetic"}, "run_times": {"this_property": ["Our DFT code, r²SCAN+U single point with Bader charges (14 atoms, 200 k-points, spin-polarised): 13 s on 16 vCPUs (AMD EPYC)."]}}